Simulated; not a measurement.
{"formula": "CaIn2S4", "space_group": "Cccm", "property": "point defect", "of": {"defect": "In on S's site", "site": ["S", "8l", 0.2117, 0.9292, 0]}, "method": {"name": "HSE06 supercell at one k-point, with the atoms held where r²SCAN left them after a search in PBEsol, and corrected for its size", "program": "VASP 6.6.1, with our DFT code for the band gap and the permittivities, and pydefect 0.10.1 for the correction"}, "notes": ["The remaining notes are on the crystal's structure and ground state.", "The gap in r²SCAN is typically 20 to 30% too narrow, by our tests."], "caution": "Some of these results are doubtful; see the notes after them.", "structure": {"cell": {"a": 6.544, "b": 10.208, "c": 10.259}, "sites": [["Ca", "4a", 0, 0, 0.25], ["In", "8l", 0.0036, 0.2813, 0], ["S", "8k", 0.25, 0.25, 0.1818], ["S", "8l", 0.2117, 0.9292, 0]], "relaxed_in": "r²SCAN", "starting_structure": "a calculated one from the Open Quantum Materials Database"}, "values": {"host_band_gap_eV": 3.11, "stable_charges": [3, 1, 0, -1, -3], "further_charges_may_be_stable": true, "transition_levels": [{"charges": "+3/+1", "above_valence_band_eV": 1.19, "below_conduction_band_eV": 1.92}, {"charges": "+1/0", "above_valence_band_eV": 2.23, "below_conduction_band_eV": 0.87}, {"charges": "0/-1", "above_valence_band_eV": 2.51, "below_conduction_band_eV": 0.6}, {"charges": "-1/-3", "above_valence_band_eV": 3.0, "below_conduction_band_eV": 0.11}]}, "ground_state": {"method": "r²SCAN", "program": "our DFT code", "energy_above_hull_meV_per_atom": 41, "magnetic_order": "none"}, "notes_on_the_results": {"notes": ["Charges from +3 to −3 were calculated, in a supercell of 56 atoms whose images lie 12.1 Å apart. There, at one mean-value k-point, away from Γ, VASP relaxed 22 defect structures with PBEsol, and then, with r²SCAN, the best at each charge that the defect held. A relaxation stops, often at its first step in the second functional, once it is predicted to gain under 4 meV more in the first or 8 meV in the second, and that gain is counted. One that runs out of steps may have up to 50 meV left. The size correction (after Kumagai and Oba) uses a static permittivity of 10.2 to 14.9 by axis. Of two sites it is on the one that is lowest at a charge of −3, by 0.60 eV in PBEsol. Its other charges were started only there, and on another site its levels may differ.", "VASP then ran HSE06 on seven of the defect's structures and on the perfect cell, with the atoms held. Those are the states that were stable in r²SCAN or might become so, and the hybrid hasn't tested any other charge. The valence-band top is the perfect cell's highest level, moved by r²SCAN's step from its k-point to the true top, and the gap of 3.1 eV is HSE06's by our DFT code.", "As the Fermi level rises through the gap, the defect's charge seems to go from +3 to +1, then 0, then −1, then −3. (+3/+1) lies 1.19 eV above the valence-band top and 1.92 eV below the conduction-band bottom. It takes more than one electron at once, but there the charge +2 lies 0.09 eV higher, so near that a negative U isn't shown. (+1/0) lies 2.23 eV above the valence-band top and 0.87 eV below the conduction-band bottom. (0/−1) lies 2.51 eV above the valence-band top and 0.60 eV below the conduction-band bottom. (−1/−3) lies 3.00 eV above the valence-band top and 0.11 eV below the conduction-band bottom. It takes more than one electron at once (negative U), and there the charge −2 lies 0.30 eV higher.", "Counting from the valence-band top, the study from r²SCAN's energies, in the same gap, has (+3/+1) at 1.19 eV; (+1/0) at 2.07 eV; (0/−1) at 2.50 eV; (−1/−3) at 2.98 eV.", "At a charge of −3, it has 1 S at 2.68 Å and 3 In at 2.71 to 2.83 Å, where S had 2 In at 2.43 to 2.57 Å and 2 Ca at 3.00 Å (of which 2 Ca are now 3.27 to 4.07 Å away), and lies 1.0 Å off the site, and 2 S atoms have moved 0.5 to 0.7 Å off their sites. At a charge of −1, it has 3 In at 2.73 to 3.00 Å, 1 Ca at 3.08 Å and 1 S at 3.13 Å, where S had 2 In at 2.43 to 2.57 Å and 2 Ca at 3.00 Å (of which 1 Ca is now 4.18 Å away), and lies 1.1 Å off the site. At a charge of 0, with one unpaired electron and 50% of the atoms' spin on two In, it has 7 S at 2.97 to 3.50 Å, 3 In at 3.09 to 3.56 Å and 1 Ca at 3.49 Å, where S had 3 In at 2.43 to 3.49 Å and 2 Ca at 3.00 Å (of which 2 Ca are now 3.64 to 6.01 Å away and 1 In is now 4.68 Å away), and lies 3.1 Å off the site. At a charge of +1, it has 4 In at 2.71 to 3.34 Å, 3 S at 2.71 to 3.23 Å and 2 Ca at 3.45 Å, where S had 2 In at 2.43 to 2.57 Å, 2 Ca at 3.00 Å and 1 S at 3.13 Å, and lies 0.5 Å off the site, and 2 S atoms have moved 0.8 Å towards the defect's site. At a charge of +3, it has 3 S at 2.69 to 2.74 Å and 3 In at 2.84 to 3.26 Å, where S had 2 In at 2.43 to 2.57 Å and 2 Ca at 3.00 Å (of which 2 Ca are now 3.52 Å away and 1 In is now 3.97 Å away), and lies 0.8 Å off the site.", "That near the conduction-band bottom, and at so high a charge, (−1/−3) may not lie in the gap at all, given the error of the correction for the cell's size.", "No charge more positive than +3 was calculated, though it may reach one, so a level may be missing. At a charge of 0 it has moved so far that it is really an interstitial beside a vacancy. Only the nearest neighbours are listed, so longer bonds may be left out.", "The study in r²SCAN has these doubts, which the hybrid hasn't tested. A separate search, for the crystal's doping limits, found this defect lower, with a formation energy at the valence-band top of 5.00 eV at a charge of −1, though perhaps on another site. So a stable charge or a level may be missing or wrong here.", "HSE06 often makes so wide a gap too narrow, by a few tenths of an eV or, in the widest, by over 2 eV, so levels may lie further from one edge or both than is given, and one just inside the true gap may be missed."], "on_the_method": {"known_error": "This sort of defect wasn't checked systematically, but donors' levels deeper than 0.1 eV were 0.3 eV from measured ones on average, and anion vacancies' 0.5 eV."}}, "run_times": {"this_property": ["Our DFT code, r²SCAN single point (14 atoms, 32 k-points): 16 s on 4 vCPUs (Intel Xeon).", "Our DFT code, HSE06 single point with band energies (14 atoms, 32 k-points, bands at 4 k-points): 4.3 min on 16 vCPUs (Intel Xeon).", "Our DFT code, r²SCAN single point with band energies (14 atoms, 75 k-points, bands at 4 k-points): 28 s on 4 vCPUs (Intel Xeon).", "Our DFT code, r²SCAN DFPT Γ-point phonons, permittivity and Born charges with their ground state (14 atoms, 48 k-points, further k-points of its own for the field's response): 32 s on 16 vCPUs (AMD EPYC).", "pydefect, finite-size charge corrections, 31 runs: 2 to 3 s each on 4 vCPUs, summing to 74 s.", "Its runs, timed or not, include those on the perfect crystal, and the semilocal search for the defect's structures."]}}